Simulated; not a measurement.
{"formula": "SrNiZn2", "space_group": "Cmcm", "property": "Bader charges", "method": {"name": "r²SCAN, with Bader's analysis of the density", "program": "our DFT code", "known_error": "In our tests on over 100 crystals, our DFT code's and VASP's mean charges of an element differed by 0.01 e in the median, and by about 0.3 e at most, in perchlorates, where our DFT code's match a calculation with all the electrons."}, "notes": ["A Bader charge is not an oxidation state: in a salt it's usually smaller, and in an alloy it also counts how the atoms share the space.", "Our own script averages the atoms' charges, and gives any maximum of the density on a bond between two like atoms of a non-metal or metalloid to those atoms.", "Electrons between the atoms, as in an electride, count as an atom's unless the density has a maximum there."], "structure": {"cell": {"a": 4.02, "b": 10.918, "c": 7.295}, "sites": [["Sr", "4c", 0, 0.0451, 0.25], ["Ni", "4c", 0, 0.7702, 0.25], ["Zn", "8f", 0, 0.314, 0.0659]], "relaxed_in": "r²SCAN", "starting_structure": "a calculated one from the Open Quantum Materials Database"}, "values": {"mean_charges_e": {"Sr": 1.31, "Ni": -0.7, "Zn": -0.3}, "mean_basin_volumes_Å3": {"Sr": 20.6, "Ni": 18.0, "Zn": 20.7}}, "ground_state": {"method": "r²SCAN", "program": "our DFT code", "energy_above_hull_meV_per_atom": 18, "magnetic_order": "none"}, "run_times": {"this_property": ["Our DFT code, r²SCAN single point with Bader charges (8 atoms, 540 k-points): 25 s on 4 vCPUs (AMD EPYC)."]}}